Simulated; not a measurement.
{"formula": "Y12Ni6Bi", "space_group": "Im-3", "property": "relaxed structure and formation energy", "method": {"name": "r²SCAN", "program": "dft", "known_error": "On alloys and other crystals with few anions or none in our tests, it missed measured formation enthalpies by 0.05 eV per atom and volumes by 1.5% on average. Its competing phases and elements may have used any of our builds. Put on one zero, their energies agreed within 0.13 meV per atom in nine of ten, but about one magnetic run in fifty ended in another state."}, "notes": ["A learned potential took the relaxation's first steps, and DFT finished it. No distortion of lower symmetry was looked for, except any that an order of spins or orbitals brings, so the crystal may be unstable against one.", "The values with spin–orbit coupling rest on a further run, with no atom moved and the spins started along c. All the others leave it out.", "The hull is built from a list of measured and predicted phases of these elements, in the same method. Most of those were relaxed by a learned potential and then loosely by DFT, which in a few left the potential's cell as it was.", "In our tests the cohesive energies of 22 transition metals missed by 0.4 eV per atom on average, and a compound carries its elements' errors in proportion.", "Without spin–orbit coupling, which lowers free atoms of Tl, Pb, Bi and Po, the cohesive energy is too high.", "The states at the Fermi level are averaged over about 0.1 eV.", "The formation energy is relative to hcp Y (ferromagnetic in r²SCAN, unlike the real metal; the moments lower that metal by about 40 meV per Y atom), ferromagnetic fcc Ni and rhombohedral Bi.", "Our list of phases has no other structure of this formula, so none was compared."], "caution": "Some of these results are doubtful; see the notes after them.", "values": {"formation_energy_eV_per_atom": -0.385, "energy_above_hull_meV_per_atom": 0, "cohesive_energy_eV_per_atom": 4.58, "band_gap_eV": 0.0, "states_at_fermi_level_per_eV_per_atom": 0.87, "unenhanced_sommerfeld_coefficient_mJ_per_K2_per_mol_of_atoms": 2.04, "density_g_per_cm3": 5.79, "volume_Å3_per_atom": 24.58, "magnetic_order": "ferromagnetic", "kind_of_order_is_decided_in_this_method": false, "net_moment_μB_per_formula_unit": 1.34, "formation_energy_with_spin_orbit_eV_per_atom": -0.38, "band_gap_with_spin_orbit_eV": 0.0, "states_at_fermi_level_with_spin_orbit_per_eV_per_atom": 0.88, "dimensions_of_bonding": 3, "is_polar": false, "nearest_neighbours_Å": {"Ni–Ni": 2.35, "Y–Ni": 2.64, "Y–Bi": 3.53}, "neighbours": {"Y": "3 Ni (1 at 2.64 and 2 at 2.89 Å), 1 Bi at 3.53 Å and 4 Y at 3.57 Å [1 more Ni at 3.54 Å]", "Ni": "1 Ni at 2.35 Å and 6 Y (2 at 2.64 and 4 at 2.89 Å)", "Bi": "12 Y at 3.53 Å [icosahedron]"}, "lowest_mixture_of_other_formulas": [{"formula": "Y12Ni5Bi", "space_group": "Immm", "share_of_atoms": 0.758, "formation_energy_eV_per_atom": -0.359, "structure_is_from": "Alexandria"}, {"formula": "YNi", "space_group": "Pnma", "share_of_atoms": 0.2, "formation_energy_eV_per_atom": -0.374, "structure_is_from": "the Materials Project"}, {"formula": "Y5NiBi2", "space_group": "Pnma", "share_of_atoms": 0.042, "formation_energy_eV_per_atom": -0.697, "structure_is_by_analogy": true}], "energy_above_that_mixture_meV_per_atom": -8}, "structure": {"cell": {"a": 9.775}, "sites": [["Y", "24g", 0, 0.1899, 0.3076], ["Ni", "12e", 0.1204, 0, 0.5], ["Bi", "2a", 0, 0, 0]], "relaxed_in": "r²SCAN", "before_relaxation": {"source": "a calculated one from the Alexandria database", "space_group": "Im-3", "cell": {"a": 9.801}, "sites": [["Y", "24g", 0, 0.1887, 0.3065], ["Ni", "12e", 0.1224, 0, 0.5], ["Bi", "2a", 0, 0, 0]]}}, "notes_on_the_results": {"notes": ["The relaxed crystal is itself among the listed phases, one from Alexandria.", "The magnetic order is undecided, since the lowest states are too close to rank with confidence. DFT often gives a metal weak moments that the real one lacks, so this one's may not be real."]}, "run_times": {"relaxation_and_ground_state": ["The learned potential PET-OMat, first guess at the structure, which DFT may not use (19 atoms): 7 s on 4 vCPUs (Intel Xeon).", "r²SCAN single point, 12 runs: from 18 s (19 atoms, 5×5×5 k-mesh, light settings) to 6.2 min (19 atoms, 5×5×5 k-mesh, spin-polarised, light settings) on 4 vCPUs, summing to 20 min.", "r²SCAN relaxation (19 atoms, 5×5×5 k-mesh, spin-polarised, 5 steps): 28 s on 16 vCPUs (Intel Xeon).", "r²SCAN single point with band energies (19 atoms, 6×6×6 k-mesh, bands at 35 k-points, spin-polarised): 2.8 min on 4 vCPUs (Intel Xeon Platinum 8259CL).", "r²SCAN single point with density of states (19 atoms, 4×4×4 k-mesh, 8×8×8 k-mesh for the density of states, spin-polarised): 4 s on one H100 GPU.", "r²SCAN+SOC single point with density of states (19 atoms, 4×4×4 k-mesh, 8×8×8 k-mesh for the density of states): 8 s on one H100 GPU.", "Together these used 1.7 vCPU-hours and 12 s of an H100."]}}